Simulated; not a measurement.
{"formula": "PbTe2", "space_group": "Pnnm", "property": "effective masses", "method": {"name": "r²SCAN+rVV10 without spin–orbit coupling or phonons, as the bare bands' conductivity masses, averaged over each edge's carriers at 300 K", "program": "The DFT code and BoltzTraP2 26.3.1", "known_error": "In our tests on two lead chalcogenides, of whose gaps spin–orbit coupling takes much, masses without it were about four times the measured ones or more."}, "notes": ["A carrier's mass is the harmonic mean over directions.", "The distance to the next band is the least at one k-point, among the states within 0.1 eV of the edge.", "Coordinates of k are in the reciprocal axes of the conventional cell.", "The remaining notes are on the crystal's structure and ground state.", "Without spin–orbit coupling, the gap in r²SCAN+rVV10 of a compound of Pb, Bi or Po can be far wider than the real one, as it is in PbTe and Bi₂Te₃.", "With spin–orbit coupling a gap in r²SCAN+rVV10 is usually too narrow, so it needn't be nearer the real one than the gap without."], "caution": "Some of these results are doubtful; see the notes after them.", "values": {"electron_mass_mₑ": 0.52, "electron_masses_by_direction_mₑ": {"along c": 0.44, "along a": 0.57, "along b": 0.58}, "electron_density_of_states_mass_mₑ": 0.99, "effective_density_of_conduction_states_at_300_K_per_cm3": 2.5e+19, "conduction_bottom_at": "near k = (0.44, 0, 0)", "distance_to_the_next_conduction_band_eV": 0.0, "hole_mass_mₑ": 0.47, "hole_masses_by_direction_mₑ": {"along b": 0.22, "along c": 1.1, "along a": 1.2}, "hole_density_of_states_mass_mₑ": 1.3, "effective_density_of_valence_states_at_300_K_per_cm3": 3.7e+19, "valence_top_at": "near k = (0, 0, 0.04)", "distance_to_the_next_valence_band_eV": 0.0}, "structure": {"cell": {"a": 6.124, "b": 7.969, "c": 4.711}, "sites": [["Pb", "2a", 0, 0, 0], ["Te", "4g", 0.1666, 0.3838, 0]], "relaxed_in": "r²SCAN+rVV10", "starting_structure": "a calculated one from the Alexandria database"}, "ground_state": {"method": "r²SCAN+rVV10", "program": "dft", "energy_above_hull_meV_per_atom": 108, "magnetic_order": "none"}, "notes_on_the_results": {"notes": ["Spin–orbit coupling, which is left out, takes much of HSE06's gap, so the real masses may be far from these, and even several times lighter.", "Spin–orbit coupling may invert these bands, which would make these masses false.", "The remaining notes are on the crystal's structure and ground state.", "Another structure of this formula, one built by analogy with a form of PbSe₂, in space group I4/mcm, lies 58 meV per atom below the crystal."]}, "run_times": {"this_property": ["r²SCAN+rVV10 single point with band energies, 2 runs (6 atoms, 96 k-points): 8 s (bands at 2 k-points) and 13 s (bands at 52 k-points) on 4 vCPUs (AMD EPYC).", "r²SCAN+rVV10 single point with band energies, 5 runs (6 atoms, 96 k-points): from 9 s (bands at 248 k-points) to 14 s (bands at 320 k-points) on 16 vCPUs (AMD EPYC), summing to 52 s.", "BoltzTraP2, band interpolation and Boltzmann transport (6 atoms, 4 bands, 787 irreducible k-points): 19 s on 4 vCPUs (Intel Xeon).", "Together these used 17 vCPU-minutes."]}}